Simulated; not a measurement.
{"formula": "Ba2ZrWO6", "space_group": "I4/mmm", "property": "altermagnetism and spin splitting", "method": {"name": "r²SCAN+U (U = 3 eV on W)", "program": "dft", "known_error": "Its classing of a given order agreed with a second analysis for all 137 antiferromagnets in our tests, so it is as sure as the calculated order and structure."}, "notes": ["The values leave out spin–orbit coupling.", "The remaining notes are on the crystal's structure and ground state.", "The gap in r²SCAN+U may be too narrow, but a U on Mo or W can also open a gap in a crystal that is really a metal.", "The magnetic orders were compared without spin–orbit coupling, which is strong on W, and can change which is lowest.", "r²SCAN+U can choose the wrong magnetic order, or give one to a crystal that really has none."], "caution": "The crystal's structure or ground state is in some doubt; see the notes after the results.", "values": {"is_altermagnet": false, "largest_spin_moment_within_a_sphere_μB": 0.88}, "structure": {"cell": {"a": 5.829, "c": 8.402}, "sites": [["Ba", "4d", 0, 0.5, 0.25], ["Zr", "2a", 0, 0, 0], ["W", "2b", 0, 0, 0.5], ["O", "4e", 0, 0, 0.249], ["O", "8h", 0.2551, 0.2551, 0]], "relaxed_in": "r²SCAN+U (U = 3 eV on W)", "starting_structure": "a calculated one from the Alexandria database"}, "ground_state": {"method": "r²SCAN+U", "program": "dft", "energy_above_hull_meV_per_atom": 32, "magnetic_order": "antiferromagnetic"}, "notes_on_the_results": {"notes": ["In the calculated order, spins are parallel out to 5.83 Å, and opposed in all of the W–W pairs at 5.89 Å and in none at 8.24 Å. The real crystal's pattern can be another.", "It isn't an altermagnet, since a translation takes one spin's atoms to the other's, which makes the two spins' bands the same at every k-point. None of the orders that were searched is one.", "The remaining notes are on the crystal's structure and ground state.", "The lowest calculated mixture of competing phases rests on the fitted energy of W, with which that metal's compounds are usually off by 0.1 eV for each of its atoms, and seldom by over 0.3. Alloys and other metal-rich compounds of W are left out in r²SCAN+U, and one of them might lower the mixture."]}}